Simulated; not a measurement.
{"formula": "GdNi4RhH7", "space_group": "F-43m", "property": "magnetic ground state among collinear orders", "method": {"name": "r²SCAN", "program": "dft", "known_error": "On compounds whose moments are Gd's in our tests, it told rightly whether a magnet has a net moment or is an antiferromagnet in 74 of 88, and gave a net moment to 14 of the 68 antiferromagnets. Its competing phases and elements may have used any of our builds. Put on one zero, their energies agreed within 0.13 meV per atom in nine of ten, but about one magnetic run in fifty ended in another state."}, "notes": ["The moments are spins alone, and a site's is that within a sphere whose radius is about 0.4 of its atom's shortest bond.", "The polarisation is averaged over about 0.1 eV.", "In our tests r²SCAN made most magnetic metals' net moments too large, a few by over half. A weak moment can be several times too large, and even a large one may not be real."], "caution": "Some of these results are doubtful; see the notes after them.", "structure": {"cell": {"a": 7.426}, "sites": [["Gd", "4a", 0, 0, 0], ["Ni", "16e", 0.6257, 0.6257, 0.6257], ["Rh", "4c", 0.25, 0.25, 0.25], ["H", "4b", 0.5, 0.5, 0.5], ["H", "24g", 0.0084, 0.25, 0.25]], "relaxed_in": "r²SCAN", "starting_structure": "a calculated one, made by putting other elements into a structure from the Materials Project or the Crystallography Open Database and relaxing it with the learned potential PET-OMat"}, "values": {"magnetic_order": "ferrimagnetic", "kind_of_order_is_decided_in_this_method": false, "net_moment_μB_per_formula_unit": 6.18, "magnetisation_T": 0.7, "site_moments_μB": {"Gd": 6.97, "Ni": -0.27, "Rh": 0.09}, "spin_polarisation_at_fermi_level_percent": 64, "list_of_orders": [{"order": "parallel spins on Gd with Ni opposed", "energy_meV_per_magnetic_atom": -6.2}, {"order": "spins opposed in 2/3 of the Gd–Gd pairs at 5.25 Å", "energy_meV_per_magnetic_atom": -2.7}, {"order": "parallel spins", "energy_meV_per_magnetic_atom": 0}, {"order": "spins opposed in half of the Gd–Gd pairs at 5.25 Å", "energy_meV_per_magnetic_atom": 8.8}]}, "ground_state": {"method": "r²SCAN", "program": "dft", "energy_above_hull_meV_per_atom": 0}, "notes_on_the_results": {"notes": ["By their coarse meshes of k-points, the list's energies can be several meV off.", "The magnetic order is undecided, since the lowest states are too close to rank with confidence. One of them has a net moment of 0.8 μB per formula unit, and the values are for another.", "This is the lowest state found from 11 collinear starts. The list's distances and energies, per Gd, are from rougher runs with fewer k-points, on the structure relaxed from parallel spins. With the full k-points, and relaxed only where that promised a gain, the best other state whose large spins aren't parallel lies 3.2 meV per Gd higher. The list leaves out further states, from +9.0 up."]}}